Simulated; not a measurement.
{"formula": "Tl2CaMgBr6", "space_group": "R-3", "property": "effective masses", "method": {"name": "r²SCAN+rVV10 without spin–orbit coupling or phonons, as the bare bands' conductivity masses, averaged over each edge's carriers at 300 K", "program": "The DFT code and BoltzTraP2 26.3.1", "known_error": "Without spin–orbit coupling, masses in compounds of Tl, Pb, Bi, Po or At can be far off, and in our tests on two lead chalcogenides were about four times the measured ones or more."}, "notes": ["A carrier's mass is the harmonic mean over directions.", "The distance to the next band is the least at one k-point, among the states within 0.1 eV of the edge.", "Spin–orbit coupling on its heavy atoms can change the masses markedly.", "Coordinates of k are in the reciprocal axes of the conventional cell.", "The remaining notes are on the crystal's structure and ground state.", "Without spin–orbit coupling, the gap in r²SCAN+rVV10 of a halide of Tl or Pb is typically about 10% too narrow.", "With spin–orbit coupling a gap in r²SCAN+rVV10 is usually too narrow, so it needn't be nearer the real one than the gap without."], "structure": {"cell": {"a": 7.707, "c": 18.125}, "sites": [["Tl", "6c", 0, 0, 0.2631], ["Ca", "3a", 0, 0, 0], ["Mg", "3b", 0, 0, 0.5], ["Br", "18f", 0.0169, 0.4344, 0.2494]], "relaxed_in": "r²SCAN+rVV10", "starting_structure": "a calculated one from the Alexandria database"}, "values": {"electron_mass_mₑ": 0.7, "electron_masses_by_direction_mₑ": {"in the ab plane": 0.98, "along c": 0.45}, "electron_density_of_states_mass_mₑ": 0.74, "effective_density_of_conduction_states_at_300_K_per_cm3": 1.6e+19, "conduction_bottom_at": "zone-boundary point k = (0, 0, 1.5)", "distance_to_the_next_conduction_band_eV": 0.14, "hole_mass_mₑ": 2.7, "hole_masses_by_direction_mₑ": {"in the ab plane": 2.5, "along c": 3.1}, "hole_density_of_states_mass_mₑ": 7.4, "effective_density_of_valence_states_at_300_K_per_cm3": 5e+20, "valence_top_at": "near k = (0.18, −0.13, 0.99)", "distance_to_the_next_valence_band_eV": 0.0}, "ground_state": {"method": "r²SCAN+rVV10", "program": "dft", "energy_above_hull_meV_per_atom": 38, "magnetic_order": "none"}, "notes_on_the_results": {"notes": ["The remaining notes are on the crystal's structure and ground state.", "The crystal's relaxation began in space group R3 with 10 atoms in the primitive cell, and ended within 0.03 Å of the higher symmetry of space group R-3."]}, "run_times": {"this_property": ["r²SCAN+rVV10 single point with band energies, 2 runs (10 atoms, 3×3×3 k-mesh): 13 s (bands at 1 k-point) and 28 s (bands at 30 k-points) on 4 vCPUs (Intel Xeon).", "r²SCAN+rVV10 single point with band energies, 5 runs (10 atoms, 3×3×3 k-mesh): from 15 s (bands at 79 k-points) to 29 s (bands at 264 k-points) on 16 vCPUs (Intel Xeon), summing to 1.7 min.", "BoltzTraP2, band interpolation and Boltzmann transport (10 atoms, 6 bands, 565 irreducible k-points): 18 s on 4 vCPUs (Intel Xeon).", "Together these used 32 vCPU-minutes."]}}